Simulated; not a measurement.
{"formula": "NaSe2", "space_group": "I-42d", "property": "relaxed structure and formation energy", "method": {"name": "r²SCAN+rVV10", "program": "dft"}, "notes": ["The hull is built from a list of measured and predicted phases of these elements, in the same method. Most of those were relaxed by a learned potential and then loosely by DFT, which in a few left the potential's cell as it was.", "A label such as Na1 counts that element's sites, in the structure's order.", "The formation energy is relative to bcc Na and trigonal Se.", "Our list of phases has no other structure of this formula, so none was compared.", "The gap in r²SCAN+rVV10 is typically 20 to 30% too narrow, by our tests."], "structure": {"cell": {"a": 10.165, "c": 11.973}, "sites": [["Na", "8c", 0, 0, 0.193], ["Na", "8d", 0.2513, 0.25, 0.125], ["Se", "16e", 0.0186, 0.2292, 0.9551], ["Se", "16e", 0.1204, 0.64, 0.6572]], "relaxed_in": "r²SCAN+rVV10", "before_relaxation": {"source": "a measured one from the Crystallography Open Database", "space_group": "I-42d", "cell": {"a": 10.193, "c": 12.218}, "sites": [["Na", "8c", 0, 0, 0.1825], ["Na", "8d", 0.2604, 0.25, 0.125], ["Se", "16e", 0.0211, 0.2374, 0.9553], ["Se", "16e", 0.1172, 0.641, 0.6565]]}}, "values": {"formation_energy_eV_per_atom": -0.677, "energy_above_hull_meV_per_atom": 1, "cohesive_energy_eV_per_atom": 2.86, "band_gap_eV": 1.48, "gap_is_direct": false, "least_direct_gap_eV": 1.49, "density_g_per_cm3": 3.89, "volume_Å3_per_atom": 25.77, "magnetic_order": "none", "dimensions_of_bonding": 3, "is_polar": false, "nearest_neighbours_Å": {"Se–Se": 2.37, "Na–Se": 2.9}, "neighbours": {"Na1": "8 Se (6 at 2.93 to 3.18 and 2 at 3.69 Å) and 2 Na at 3.69 Å [4 more Se at 4.14 to 4.25 Å]", "Na2": "6 Se (2 at 2.90, 2 at 3.12 and 2 at 3.13 Å)", "Se1": "1 Se at 2.38 Å and 5 Na (4 at 2.90 to 3.13 and 1 at 3.69 Å)", "Se2": "2 Se at 2.37 and 2.38 Å (108° apart) and 2 Na at 3.12 and 3.18 Å"}, "lowest_mixture_of_other_formulas": [{"formula": "Na2Se3", "space_group": "Pnma", "share_of_atoms": 0.556, "formation_energy_eV_per_atom": -0.809, "structure_is_by_analogy": true}, {"formula": "NaSe3", "space_group": "C2/c", "share_of_atoms": 0.444, "formation_energy_eV_per_atom": -0.513, "structure_is_by_analogy": true}], "energy_above_that_mixture_meV_per_atom": 1}, "measured": ["Measured at an unlisted temperature: a = 10.193 Å and c = 12.218 Å (Getzschmann et al., Zeitschrift für Kristallographie - New Crystal Structures 212, 87, 1997; COD 8103974). The relaxed volume is 2.5% smaller. In the measured cell, the relaxed fractional coordinates put every atom within 0.13 Å of its measured place.", "Measured: volume 26.44 Å³/atom (diffraction)."], "notes_on_the_results": {"notes": ["DFT reaches this structure both by itself and after a learned potential has taken the relaxation's first steps. No distortion of lower symmetry was looked for, except any that an order of spins or orbitals brings, so the crystal may be unstable against one.", "Through its 8 Se, Na1 shares faces with 3 Na, edges with 4 Na, and corners with 8 Na. Through its 6 Se, Na2 shares faces with 2 Na, edges with 2 Na, and corners with 8 Na (Na–Se–Na 90 to 174°).", "No moments survive from a start with parallel spins.", "The band gap is indirect, from a point near k = (0, 0, 0.5) to a point near k = (0.33, 0.33, 0). The least direct gap lies at a point near k = (0.33, 0.33, 0). Here k is in the reciprocal axes of the conventional cell."], "on_the_method": {"known_error": "On compounds with a large volume per atom in our tests, it missed measured formation enthalpies by 0.06 eV per atom and volumes by 1.7% on average. Its competing phases and elements may have used any of our builds. Put on one zero, their energies agreed within 0.13 meV per atom in nine of ten, but about one magnetic run in fifty ended in another state."}}, "run_times": {"relaxation_and_ground_state": ["r²SCAN+rVV10 single point, 2 runs (24 atoms, 16 k-points, spin-polarised): 39 to 40 s each on 4 vCPUs (AMD EPYC).", "r²SCAN+rVV10 single point (24 atoms, 4×4×4 k-mesh): 12 s on 16 vCPUs (AMD EPYC).", "r²SCAN+rVV10 relaxation, 2 runs (24 atoms, 16 k-points): 15 s (6 steps) and 16 s (7 steps) on 16 vCPUs (AMD EPYC).", "r²SCAN+rVV10 single point with band energies, 3 runs (24 atoms, 16 k-points): from 14 s (bands at 15 k-points) to 19 s (bands at 26 k-points) on 16 vCPUs (AMD EPYC), summing to 49 s.", "Together these used 30 vCPU-minutes."]}}